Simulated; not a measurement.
{"formula": "RbCmSe2", "space_group": "R-3m", "property": "relaxed structure and formation energy", "method": {"name": "r²SCAN+rVV10", "program": "dft", "known_error": "On compounds of Pa to Cm in our tests, with or without rVV10, it missed over 50 measured formation enthalpies by 0.07 to 0.08 eV per atom and 147 volumes by 2.2% on average."}, "notes": ["DFT took every step of the relaxation. No distortion of lower symmetry was looked for, except any that an order of spins or orbitals brings, so the crystal may be unstable against one.", "The values with spin–orbit coupling rest on a further run, with no atom moved and the spins started along c. All the others leave it out. With Pa to Cm we haven't tested the coupling's effect on the formation energy against measurement, and it can differ much between functionals and between programs.", "The hull is built from a list of measured and predicted phases of these elements, in the same method. Most of those were relaxed by a learned potential and then loosely by DFT, which in a few left the potential's cell as it was.", "In our tests the cohesive energies of Th to Cm missed by up to 1 eV per atom.", "The density takes Cm's mass number as 247.", "Our list of phases has no other structure of this formula, so none was compared.", "Nearly all the compounds of Cm from which the hull is built are copies of like elements' compounds, so a missing competing phase is likelier than usual.", "Curium has no stable isotope, so this crystal is radioactive.", "Its gap is called direct or indirect in the zone of the magnetic cell, which is twice as large as the crystal's primitive cell and folds its bands.", "The gap in r²SCAN+rVV10 is typically 20 to 30% too narrow, by our tests.", "With spin–orbit coupling a gap in r²SCAN+rVV10 is usually too narrow, so it needn't be nearer the real one than the gap without.", "r²SCAN+rVV10 can choose the wrong magnetic order, or give one to a crystal that really has none."], "values": {"formation_energy_eV_per_atom": -1.934, "energy_above_hull_meV_per_atom": 0, "cohesive_energy_eV_per_atom": 4.53, "band_gap_eV": 2.24, "gap_is_direct": false, "least_direct_gap_eV": 2.32, "density_g_per_cm3": 6.48, "volume_Å3_per_atom": 31.41, "magnetic_order": "antiferromagnetic", "kind_of_order_is_decided_in_this_method": true, "net_moment_μB_per_formula_unit": 0.0, "formation_energy_with_spin_orbit_eV_per_atom": -1.917, "band_gap_with_spin_orbit_eV": 2.1, "dimensions_of_bonding": 3, "is_polar": false, "nearest_neighbours_Å": {"Cm–Se": 2.94, "Rb–Se": 3.42}, "neighbours": {"Rb": "6 Se at 3.42 Å [RbSe₆ octahedron, angles 78 to 102°]", "Cm": "6 Se at 2.94 Å [CmSe₆ octahedron, angles 86 to 94°]", "Se": "3 Cm at 2.94 Å and 3 Rb at 3.42 Å"}, "lowest_mixture_of_other_formulas": [{"formula": "Cm2Se3", "space_group": "Pnma", "share_of_atoms": 0.625, "formation_energy_eV_per_atom": -2.073, "structure_is_by_analogy": true}, {"formula": "Rb2Se", "space_group": "Pnma", "share_of_atoms": 0.375, "formation_energy_eV_per_atom": -1.264, "structure_is_by_analogy": true}], "energy_above_that_mixture_meV_per_atom": -165}, "structure": {"cell": {"a": 4.285, "c": 23.696}, "sites": [["Rb", "3a", 0, 0, 0], ["Cm", "3b", 0, 0, 0.5], ["Se", "6c", 0, 0, 0.2337]], "relaxed_in": "r²SCAN+rVV10", "before_relaxation": {"source": "a guess, made by putting other elements into another crystal's structure, with its cell estimated from like compounds, by learned potentials and a fit to DFT's volumes", "space_group": "R-3m", "cell": {"a": 4.303, "c": 23.829}, "sites": [["Rb", "3a", 0, 0, 0], ["Cm", "3b", 0, 0, 0.5], ["Se", "6c", 0, 0, 0.2329]]}}, "notes_on_the_results": {"notes": ["Through its 6 Se, Cm shares edges with 6 Cm. That count leaves out Rb.", "The formation energy is relative to bcc Rb, antiferromagnetic distorted double hcp Cm and trigonal Se.", "The Rb₂Se in the mixture lies 3 meV per atom below a measured form, which is in space group Fm-3m (COD 1535077).", "The relaxed crystal is itself among the listed phases, one built by analogy with a form of RbSmSe₂."]}, "run_times": {"relaxation_and_ground_state": ["r²SCAN+rVV10 single point, 10 runs (spin-polarised): from 14 s (4 atoms, 128 k-points, light settings) to 37 s (4 atoms, 392 k-points) on 4 vCPUs (Intel Xeon), summing to 3.1 min.", "r²SCAN+rVV10 single point, 2 runs (spin-polarised): 18 s (16 atoms, 36 k-points, light settings) and 28 s (8 atoms, 196 k-points) on 16 vCPUs (Intel Xeon).", "r²SCAN+rVV10 relaxation (4 atoms, 81 k-points, spin-polarised, 5 steps): 51 s on 4 vCPUs (Intel Xeon).", "r²SCAN+rVV10 single point with band energies, 3 runs (8 atoms, 196 k-points, spin-polarised): from 23 s (bands at 10 k-points) to 35 s (bands at 100 k-points) on 16 vCPUs (Intel Xeon), summing to 86 s.", "r²SCAN+rVV10 single point with band energies (8 atoms, 24 k-points, bands at 11 k-points, spin-polarised): 36 s on 4 vCPUs (Intel Xeon).", "r²SCAN+rVV10+SOC single point with band energies, 2 runs (8 atoms, 24 k-points): 67 s (bands at 11 k-points) and 4.1 min (with a search for the band edges over many further k-points) on 16 vCPUs (Intel Xeon).", "Together these used 2.3 vCPU-hours."]}}